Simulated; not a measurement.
{"formula": "SrNi3(CO3)4", "space_group": "R32", "property": "relaxed structure and formation energy", "method": {"name": "r²SCAN+U (U = 2.4 eV on Ni)", "program": "dft", "known_error": "On oxides and halides with a U in our tests, it missed measured formation enthalpies by 0.03 eV per atom and volumes by 1% on average. Its competing phases and elements may have used one too. Put on one zero, their energies agreed within 0.13 meV per atom in nine of ten, but about one magnetic run in fifty ended in another state."}, "notes": ["A learned potential took the relaxation's first steps, and DFT finished it. No distortion of lower symmetry was looked for, except any that an order of spins or orbitals brings, so the crystal may be unstable against one.", "The hull is built from a list of measured and predicted phases of these elements, in the same method. Most of those were relaxed by a learned potential and then loosely by DFT, which in a few left the potential's cell as it was.", "The energies of the metals with a U, and of O₂, F₂ and Cl₂, each have a shift that is fitted to measured formation enthalpies.", "A label such as C1 counts that element's sites, in the structure's order.", "Our list of phases has no other structure of this formula, so none was compared.", "In our tests on oxides of divalent Mn or Ni, the gap in r²SCAN with a U was mostly too narrow, by up to 1.8 eV.", "r²SCAN+U can choose the wrong magnetic order, or give one to a crystal that really has none."], "caution": "Some of these results are doubtful; see the notes after them.", "structure": {"cell": {"a": 9.537, "c": 7.835}, "sites": [["Sr", "3a", 0, 0, 0], ["Ni", "9d", 0.5462, 0, 0], ["C", "3b", 0, 0, 0.5], ["C", "9e", 0.4515, 0, 0.5], ["O", "9e", 0.588, 0, 0.5], ["O", "9e", 0.8648, 0, 0.5], ["O", "18f", 0.0123, 0.2118, 0.1899]], "relaxed_in": "r²SCAN+U (U = 2.4 eV on Ni)", "before_relaxation": {"source": "a calculated one from the Alexandria database", "space_group": "R32", "cell": {"a": 9.629, "c": 7.943}, "sites": [["Sr", "3a", 0, 0, 0], ["Ni", "9d", 0.5451, 0, 0], ["C", "3b", 0, 0, 0.5], ["C", "9e", 0.4527, 0, 0.5], ["O", "9e", 0.5892, 0, 0.5], ["O", "9e", 0.8649, 0, 0.5], ["O", "18f", 0.0111, 0.2106, 0.19]]}}, "values": {"formation_energy_eV_per_atom": -1.731, "energy_above_hull_meV_per_atom": 37, "band_gap_eV": 3.7, "gap_is_direct": false, "least_direct_gap_eV": 3.92, "density_g_per_cm3": 4.07, "volume_Å3_per_atom": 10.29, "magnetic_order": "ferrimagnetic", "kind_of_order_is_decided_in_this_method": false, "net_moment_μB_per_formula_unit": 2.0, "dimensions_of_bonding": 3, "is_polar": false, "nearest_neighbours_Å": {"C–O": 1.27, "Ni–O": 2.01, "Sr–O": 2.46}, "neighbours": {"Sr": "6 O at 2.46 Å [SrO₆ trigonal prism; 6 more O at 3.16 Å]", "Ni": "6 O (2 at 2.01, 2 at 2.10 and 2 at 2.11 Å) [NiO₆ octahedron, angles 78 to 97°]", "C1 and C2": "3 O at 1.27 to 1.30 Å", "O1 and O2": "1 C at 1.29 to 1.30 Å and 2 Ni at 2.10 to 2.11 Å", "O3": "1 C at 1.27 Å, 1 Ni at 2.01 Å (C–O–Ni 136°) and 1 Sr at 2.46 Å"}, "shortest_distances_of_other_pairs_Å": {"Ni–Ni": 3.28, "Sr–Ni": 3.82}, "lowest_mixture_of_other_formulas": [{"formula": "NiCO3", "space_group": "R-3c", "share_of_atoms": 0.75, "formation_energy_eV_per_atom": -1.506, "structure_is_from": "the Materials Project"}, {"formula": "SrCO3", "space_group": "Pnma", "share_of_atoms": 0.25, "formation_energy_eV_per_atom": -2.552, "structure_is_from": "the Materials Project"}], "energy_above_that_mixture_meV_per_atom": 37}, "notes_on_the_results": {"notes": ["The lowest orders that were compared lie within 1 meV per magnetic atom of each other, so in this method the crystal would order only below about 10 K, if at all, unless other pairs of spins couple more strongly.", "Through its 6 O, Sr shares corners with 6 Ni and 6 C. Through its 6 O, Ni shares edges with 2 Ni, and corners with 2 Sr and 6 C. Through its 3 O, C1 shares corners with 6 Ni. Through its 3 O, C2 shares corners with 2 Sr and 4 Ni.", "The formation energy is relative to fcc Sr (ferromagnetic in r²SCAN, unlike the real metal; the moments lower that metal by about 8 meV per Sr atom), Ni's fitted energy, graphite and O₂'s fitted energy.", "The magnetic order is undecided, since the lowest states are too close to rank with confidence.", "The gap depends on the order: in r²SCAN+U and on the same k-points, another state, with opposed spins and no net moment, has a gap that is 0.06 eV wider.", "Occupations of the d shells' natural orbitals, out of 1 for each spin, with U = 2.4 eV on Ni: Ni, majority 1.00 × 3, 0.99 × 2 and minority 1.00 × 3, 0.12 × 2.", "The band gap runs from the top of the valence bands at the zone-boundary point k = (0.5, 0.5, 0) in the majority spin to the bottom of the conduction bands at the zone-boundary point k = (0, 1, 0.5) in the other. The least direct gap within one spin lies at the zone-boundary point k = (0.5, 0.5, 0). Here k is in the reciprocal axes of the conventional cell."]}, "run_times": {"relaxation_and_ground_state": ["The learned potential PET-OMat, first guess at the structure, which DFT may not use (20 atoms): 12 s on 4 vCPUs (AMD EPYC).", "r²SCAN+U single point, 6 runs: from 10 s (20 atoms, 54 k-points, light settings) to 26 s (40 atoms, 3×3×3 k-mesh, spin-polarised, light settings) on 4 vCPUs (AMD EPYC), summing to 1.9 min.", "r²SCAN+U single point, 9 runs (spin-polarised): from 14 s (20 atoms, 6×6×6 k-mesh) to 30 s (40 atoms, 108 k-points) on 16 vCPUs (AMD EPYC), summing to 2.9 min.", "r²SCAN+U relaxation (20 atoms, 54 k-points, spin-polarised, 5 steps): 12 s on 16 vCPUs (AMD EPYC).", "r²SCAN+U single point with band energies, 3 runs (20 atoms, 6×6×6 k-mesh, spin-polarised): from 39 s (bands at 31 k-points) to 73 s (bands at 142 k-points) on 16 vCPUs (AMD EPYC), summing to 2.6 min.", "Together these used 1.7 vCPU-hours."]}}